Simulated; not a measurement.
{"series": "on amorphous SiO₂ with 4.1 OH per nm²: SiMe₂L₂ binds at O–H and loses L as HL", "what_changes": "the ligand L", "about": "These values are gathered from the members' own records, and the series may have further members that aren't given here. A pair of members is compared in the methods that have both. The methods disagree on it if two put it in opposite orders, each by more than any stated margin, and it's otherwise too close to tell if one is within that margin. Signs are counted likewise. A percentage is null where the mean size is within the margin. Agreement between methods doesn't show that they're right.", "quantities": [{"quantity": "the barrier from the lowest earlier minimum on the surface to the saddle, in eV"}, {"quantity": "the largest rise on the whole way from the reactants to the products, any desorption included, in eV"}, {"quantity": "the saddle's energy from the gas, in eV"}, {"quantity": "the adsorption energy, in eV", "methods_and_checks": ["Plane-wave PAW DFT on slabs in VASP 6.6.1, with no zero-point terms. A learned potential proposed the structures, r²SCAN+rVV10 converged them, and any other method is a single point on those. This sort of step missed our check against measurements. Against 4 measured apparent activation energies, of silanes with silica's OH and of water with Al–CH₃, with zero-point terms added, r²SCAN+rVV10 was off by 0.27 eV on average (31% of their mean size), and too low in 2. On the same structures the error was 0.26 eV (30%) in HSE06-D3(BJ), 0.28 eV (33%) in rev-vdW-DF2, 0.48 eV (56%) in RPBE. Of 5 differences over 0.3 eV between those cases, r²SCAN+rVV10 had the right sign in 3, and was off by 0.45 eV (55%) on average. One reference was measured in supercritical CO₂, and one is our slope through two measured rates. No barrier of a metal precursor, or on a nitride, was checked. As a rough test of energies, one molecule's ligand exchanges in r²SCAN+rVV10 released this share of a whole cycle's measured heat, which includes the film's condensation: 72% for Al₂O₃. These checks, and any counts of repeated searches, are from calculations in our DFT code, another code. On our DFT code's structures for 81 cases, VASP's barriers and energies differed from that code's by a mean 0.016 eV in r²SCAN+rVV10 (1.4% of their mean size), by 0.009 eV or less in HSE06-D3(BJ) and RPBE (under 1%), and by 0.031 eV in rev-vdW-DF2 (3%). In the 38 quickest of 64 cases that were repeated whole, r²SCAN+rVV10's values differed by a median 0.013 eV (1%). But three of those searches ended with another path or site, and had values up to fourfold, or 1.5 eV, apart. RPBE has no dispersion term, so can put a state that dispersion binds, as it does a large adsorbed molecule, far too high. The methods' agreement is therefore also counted without it. A value “on a cluster” is a hybrid's on the slab, corrected to the named method on a cluster that is cut from it, and so isn't independent of that hybrid's."], "agreement": {"margin": 0.03, "all methods but CCSD(T) on a cluster and RPBE and ωB97M-V on a cluster": {"on_each_pair's_order": {"agree": 3, "disagree": 0}}, "all methods": {"on_each_pair's_order": {"agree": 1, "disagree": 0, "too_close_to_tell": 2}}, "HSE06-D3(BJ) against r²SCAN+rVV10": {"on_each_pair's_order": {"agree": 3, "disagree": 0}, "mean_difference": -0.107, "mean_absolute_difference_as_percent_of_the_mean_size": 12.1}, "rev-vdW-DF2 against r²SCAN+rVV10": {"on_each_pair's_order": {"agree": 3, "disagree": 0}, "mean_difference": 0.00333, "mean_absolute_difference_as_percent_of_the_mean_size": 1.9}, "CCSD(T) on a cluster against r²SCAN+rVV10": {"on_each_pair's_order": {"agree": 3, "disagree": 0}, "mean_difference": -0.0767, "mean_absolute_difference_as_percent_of_the_mean_size": 8.7}, "RPBE against r²SCAN+rVV10": {"on_each_pair's_order": {"agree": 1, "disagree": 0, "too_close_to_tell": 2}, "mean_difference": 1.01, "mean_absolute_difference_as_percent_of_the_mean_size": 115.2}, "ωB97M-V on a cluster against r²SCAN+rVV10": {"on_each_pair's_order": {"agree": 3, "disagree": 0}, "mean_difference": -0.0833, "mean_absolute_difference_as_percent_of_the_mean_size": 9.5}}}, {"quantity": "the reaction energy, in eV", "methods_and_checks": ["Plane-wave PAW DFT on slabs in VASP 6.6.1, with no zero-point terms. A learned potential proposed the structures, r²SCAN+rVV10 converged them, and any other method is a single point on those. This sort of step missed our check against measurements. Against 4 measured apparent activation energies, of silanes with silica's OH and of water with Al–CH₃, with zero-point terms added, r²SCAN+rVV10 was off by 0.27 eV on average (31% of their mean size), and too low in 2. On the same structures the error was 0.26 eV (30%) in HSE06-D3(BJ), 0.28 eV (33%) in rev-vdW-DF2, 0.48 eV (56%) in RPBE. Of 5 differences over 0.3 eV between those cases, r²SCAN+rVV10 had the right sign in 3, and was off by 0.45 eV (55%) on average. One reference was measured in supercritical CO₂, and one is our slope through two measured rates. No barrier of a metal precursor, or on a nitride, was checked. As a rough test of energies, one molecule's ligand exchanges in r²SCAN+rVV10 released this share of a whole cycle's measured heat, which includes the film's condensation: 72% for Al₂O₃. These checks, and any counts of repeated searches, are from calculations in our DFT code, another code. On our DFT code's structures for 81 cases, VASP's barriers and energies differed from that code's by a mean 0.016 eV in r²SCAN+rVV10 (1.4% of their mean size), by 0.009 eV or less in HSE06-D3(BJ) and RPBE (under 1%), and by 0.031 eV in rev-vdW-DF2 (3%). In the 38 quickest of 64 cases that were repeated whole, r²SCAN+rVV10's values differed by a median 0.013 eV (1%). But three of those searches ended with another path or site, and had values up to fourfold, or 1.5 eV, apart. RPBE has no dispersion term, so can put a state that dispersion binds, as it does a large adsorbed molecule, far too high. The methods' agreement is therefore also counted without it. A value “on a cluster” is a hybrid's on the slab, corrected to the named method on a cluster that is cut from it, and so isn't independent of that hybrid's."], "agreement": {"margin": 0.03, "all methods but RPBE": {"on_each_pair's_order": {"agree": 3, "disagree": 0}}, "all methods": {"on_each_pair's_order": {"agree": 3, "disagree": 0}}, "HSE06-D3(BJ) against r²SCAN+rVV10": {"on_each_pair's_order": {"agree": 3, "disagree": 0}, "mean_difference": -0.05, "mean_absolute_difference_as_percent_of_the_mean_size": 6.8}, "rev-vdW-DF2 against r²SCAN+rVV10": {"on_each_pair's_order": {"agree": 3, "disagree": 0}, "mean_difference": 0.0233, "mean_absolute_difference_as_percent_of_the_mean_size": 2.5}, "RPBE against r²SCAN+rVV10": {"on_each_pair's_order": {"agree": 3, "disagree": 0}, "mean_difference": 0.557, "mean_absolute_difference_as_percent_of_the_mean_size": 59.6}}}]}